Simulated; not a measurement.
{"formula": "FeSn", "space_group": "P6/mmm", "property": "dilute substitutional solute", "of": {"solute": "Cu"}, "method": {"name": "r²SCAN supercell, relaxed in a fixed cell and corrected for its strain", "program": "dft", "known_error": "In pure non-magnetic metals, plain r²SCAN missed 22 measured heats of solution by 0.13 eV on average and up to 0.5, 32 changes of volume by 0.6 Å³ and up to 3.8, with transition metals' the worst, and 18 bindings with a vacancy by 0.07 eV and up to 0.2, and all three heats at saturation were 0.3 to 0.7 eV too high; no compound was checked; no magnet was checked in this functional."}, "notes": ["One atom of Cu took the place of one of Fe or Sn in a ferromagnetic supercell of 48 atoms that repeats every 10.5 Å, and the atoms were relaxed in the fixed cell. Each of three unlike sites was calculated.", "An element's sites are numbered in the order in which the structure lists them.", "The values leave out spin–orbit coupling.", "The remaining notes are on the crystal's structure and ground state.", "r²SCAN puts the magnetic metals Cr, Fe and Co too low in energy beside many of their compounds, so one that has been made can seem unstable, most of all where that element is among its competing phases. r²SCAN puts grey tin, the reference for Sn, about 0.1 eV per atom too far below white tin, the metal (against the real difference in Mehl et al., arXiv:2010.07168). So a metal's formation energy can be about 0.1 eV too high for each Sn atom, as our fit to measured intermetallics also finds, with a wide scatter. That changes its energy above the hull only where elemental Sn is a competing phase.", "r²SCAN can give a metal moments that are too large, or that the real one lacks, and can choose the wrong order."], "values": {"replaces": "Fe", "heat_of_solution_from_its_element_eV": 0.32, "chemical_potential_of_the_replaced_atom_for_that_heat_from_its_element_eV": 0.0, "heat_of_solution_at_saturation_eV": 0.32, "change_of_volume_Å3_per_solute_atom": 1.8}, "structure": {"cell": {"a": 5.31, "c": 4.515}, "sites": [["Fe", "3f", 0.5, 0, 0], ["Sn", "1a", 0, 0, 0], ["Sn", "2d", "1/3", "2/3", 0.5]], "relaxed_in": "r²SCAN", "starting_structure": "a measured one from the Crystallography Open Database"}, "ground_state": {"method": "r²SCAN", "program": "dft", "energy_above_hull_meV_per_atom": 69, "magnetic_order": "ferromagnetic"}, "notes_on_the_results": {"notes": ["Its heat of solution on Fe is 0.32 eV, counted from fcc Cu (space group Fm-3m). By these energies the host lies above a mixture of other phases, and so can't grow in equilibrium. The conditions that those would set stand in for its growth, with a chemical potential, counted from the element at 0 K, of 0.00 eV for Fe. The heat would be 0.58 eV on Sn2 and 1.29 eV on Sn1. None of the compounds of Cu that were calculated would form first in that growth, so the heat at saturation is the same. The higher the heat at saturation, the less dissolves. The host lies 69 meV per atom above its competing phases of other formulas, and is taken as level with them for the chemical potentials, which is a convention: setting them by the host and some of those phases could move a heat by many times that much.", "With the Cu on Fe, relaxing moves the nearest atoms: 4 Fe by 0.04 Å outwards; 6 Sn by 0.01 Å outwards on average. The Cu stays on the site, and as nearest neighbours has 6 Sn at 2.64 to 2.74 Å and 4 Fe at 2.70 Å. By the cell's stress and the host's bulk modulus, each atom of Cu would swell the crystal by 1.8 Å³, or 10% of a mean atom's volume. The Cu has next to no moment. It changes the crystal's net moment by −2.29 μB.", "On Sn2 the Cu would change the volume by −10.7 Å³, and has 6 Fe at 2.72 Å and 3 Sn at 2.83 Å. On Sn1 it would change the volume by −8.8 Å³, and has 6 Fe at 2.61 Å.", "No site between the atoms was calculated. Each cell was relaxed again after the Cu had been pushed 0.3 Å off its place, so that no symmetry could hold it. That gained no more than 0.02 eV. A lower form may still have been missed. Zero-point motion and the entropy of vibrations are left out."]}, "run_times": {"this_property": ["Choice of a supercell: 3 s on 16 vCPUs (Intel Xeon).", "r²SCAN single point (6 atoms, 1,536 k-points, spin-polarised): 33 s on 4 vCPUs (AMD EPYC).", "r²SCAN single point, 2 runs (6 atoms, 1,536 k-points, spin-polarised): 57 to 58 s each on 4 vCPUs (AMD EPYC).", "r²SCAN single point, 9 runs (48 atoms, spin-polarised): from 26 s (3×3×3 k-mesh) to 5.5 min (192 k-points) on 16 vCPUs, summing to 16 min.", "r²SCAN relaxation in a fixed cell, 9 runs (48 atoms, 3×3×3 k-mesh, spin-polarised): from 43 s (4 steps) to 3.2 min (5 steps) on 16 vCPUs (AMD EPYC), summing to 16 min.", "Together these used 8.8 vCPU-hours.", "Its runs, timed or not, include those on the perfect crystal, but not any shared ones behind its elements' energies and its competing phases."]}}